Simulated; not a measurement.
{"formula": "Ni2SeS", "space_group": "Cmm2", "property": "band gap", "method": {"name": "HSE06, without phonons or spin–orbit coupling", "program": "dft", "known_error": "In our tests HSE06 closed several narrow gaps, of up to 0.3 eV, and an optical one of 0.75 eV. A zero can also be false where the real crystal has a lower symmetry."}, "notes": ["The calculation keeps the crystal's symmetry, so it could miss a gap that needs orbitals or charges to order, or atoms to pair."], "structure": {"cell": {"a": 7.246, "b": 7.423, "c": 5.175}, "sites": [["Ni", "2a", 0, 0, 0], ["Ni", "2a", 0, 0, 0.4963], ["Ni", "4c", 0.25, 0.25, 0.0201], ["Se", "4d", 0.2665, 0, 0.748], ["S", "4e", 0, 0.2383, 0.2512]], "relaxed_in": "r²SCAN", "starting_structure": "a calculated one from the Open Quantum Materials Database"}, "values": {"band_gap_eV": 0.0}, "ground_state": {"method": "r²SCAN", "program": "dft", "energy_above_hull_meV_per_atom": 91, "band_gap_eV": 0.0, "magnetic_order": "none"}, "run_times": {"this_property": ["HSE06 single point with band energies (8 atoms, 108 k-points, bands at 10 k-points): 2.5 min on 16 vCPUs (AMD EPYC).", "HSE06 single point (8 atoms, 108 k-points): 67 s on 16 vCPUs (AMD EPYC).", "Together these used 58 vCPU-minutes."]}}